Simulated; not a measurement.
{"formula": "Gd2Ti3Ge4", "space_group": "Pnma", "property": "Mössbauer parameters", "of": {"nucleus": "155Gd"}, "method": {"name": "r²SCAN", "program": "dft", "known_error": "In our tests its isomer shifts missed 17 measured ones by 0.02 mm/s on average, of a range of 0.7."}, "notes": ["The parameters are for atoms at rest. Velocities are for the γ ray of 86.5 keV. The coupling is eQVzz, for the ground level's tabulated quadrupole moment Q of +1270 mb (Stone, IAEA, INDC(NDS)-0833, 2021).", "The isomer shift is against a source in SmPd₃, from the density at the nucleus by a straight line that is fitted to the measured shifts of 17 sites. Thirteen of those sites are in closely related silicides, and none is in an oxide. In our tests on three metals, Vzz was 0.4 to 1.6 times the measured one.", "Spin–orbit coupling is left out, which can move the gradients at and beside Gd. In our tests it moved some heavy elements' by next to nothing, and Bi's in Bi₂Se₃ by over half.", "The gradients are those of the magnetic state, whose order, uneven filling of the orbitals or slight distortion can give a site a gradient or an asymmetry that the structure's symmetry forbids.", "The remaining notes are on the crystal's structure and ground state.", "r²SCAN can give a metal moments that are too large, or that the real one lacks, and can choose the wrong order."], "values": {"sites": {"Gd": {"isomer_shift_mm_per_s": 0.47, "quadrupole_coupling_mm_per_s": 1.94, "Vzz_1e21_V_per_m2": 4.42, "asymmetry": 0.46, "Vzz_axis": "at 21° to its shortest bond (to Ge)"}}}, "structure": {"cell": {"a": 7.04, "b": 13.524, "c": 7.205}, "sites": [["Gd", "8d", -0.0047, 0.0959, 0.1722], ["Ti", "4c", 0.3298, 0.25, 0.9891], ["Ti", "8d", 0.1589, 0.1262, 0.6693], ["Ge", "4c", 0.1885, 0.25, 0.3726], ["Ge", "4c", 0.4606, 0.25, 0.6339], ["Ge", "8d", 0.172, 0.5434, 0.4552]], "relaxed_in": "r²SCAN", "starting_structure": "a calculated one from the Open Quantum Materials Database"}, "ground_state": {"method": "r²SCAN", "program": "dft", "energy_above_hull_meV_per_atom": 0, "magnetic_order": "ferromagnetic"}, "notes_on_the_results": {"notes": ["No hyperfine field is given, since in our tests at Eu and Gd its contact part was 3 to 8 times the whole measured field."]}, "run_times": {"this_property": ["r²SCAN single point with electric field gradients, 2 runs (36 atoms, spin-polarised): 4.9 min (150 k-points) and 5.3 min (72 k-points) on 16 vCPUs (Intel Xeon)."]}}